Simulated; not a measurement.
{"formula": "Y2RuSn", "space_group": "P4/mmm", "property": "Mössbauer parameters", "of": {"nucleus": "99Ru"}, "method": {"name": "r²SCAN", "program": "dft", "known_error": "In our tests its isomer shifts missed 11 measured ones by 0.06 mm/s on average, of a range of 1.9."}, "notes": ["The parameters are for atoms at rest. Velocities are for the γ ray of 89.4 keV. The coupling is eQVzz, for the excited level's tabulated quadrupole moment Q of +231 mb (Stone, IAEA, INDC(NDS)-0833, 2021).", "The isomer shift is against Ru metal, from the density at the nucleus by a straight line that is fitted to the measured shifts of 11 sites. Four of those are complex ions, which we calculated in salts of our own choice. We haven't compared this nucleus's calculated couplings with measured ones.", "Spin–orbit coupling is left out, which can move the gradients at and beside Sn. In our tests it moved some heavy elements' by next to nothing, and Bi's in Bi₂Se₃ by over half."], "values": {"sites": {"Ru": {"isomer_shift_mm_per_s": -0.04, "quadrupole_coupling_mm_per_s": 0.74, "Vzz_1e21_V_per_m2": 9.52, "asymmetry": 0, "Vzz_axis": "along c"}}}, "structure": {"cell": {"a": 3.405, "c": 8.062}, "sites": [["Y", "2g", 0, 0, 0.2066], ["Ru", "1c", 0.5, 0.5, 0], ["Sn", "1d", 0.5, 0.5, 0.5]], "relaxed_in": "r²SCAN", "starting_structure": "a calculated one from the Alexandria database"}, "ground_state": {"method": "r²SCAN", "program": "dft", "energy_above_hull_meV_per_atom": 108, "magnetic_order": "none"}, "notes_on_the_results": {"notes": ["By Löwdin's projections, Ru's d orbitals hold 7.53 electrons, and dxy + dx²−y² − (dxz + dyz)/2 − dz² is −0.16, with z along the axis of Vzz. These counts move charge from anions to cations, so they compare only between sites with like neighbours, and to about 0.03 electron. A positive imbalance makes Vzz more positive, but uneven p orbitals, which aren't counted, often outweigh it."]}, "run_times": {"this_property": ["r²SCAN single point with electric field gradients (4 atoms, 10,580 k-points): 12 s on 16 vCPUs (AMD EPYC).", "r²SCAN single point with electric field gradients (4 atoms, 4,046 k-points): 21 s on 4 vCPUs (AMD EPYC).", "r²SCAN single point (4 atoms, 2,250 k-points): 25 s on 4 vCPUs (AMD EPYC).", "Together these used 6.3 vCPU-minutes."]}}